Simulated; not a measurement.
{"formula": "Cs2GaSb2", "space_group": "Pnma", "property": "lattice thermal conductivity", "of": {"temperature_K": 300}, "method": {"name": "the phonons' Boltzmann equation with three-phonon, four-phonon and isotope scattering, and wave-like tunnelling between branches, on forces from r²SCAN+rVV10", "program": "The DFT code, phono3py 4.13 and FourPhonon 1.3, with our own scripts for the force constants", "known_error": "Our test against measurement left out runs that failed such a check."}, "notes": ["An element's sites are numbered in the order in which the structure lists them.", "Wavevectors q are in the reciprocal axes of the conventional cell.", "The values leave out spin–orbit coupling.", "The remaining notes are on the crystal's structure and ground state.", "Without spin–orbit coupling, a narrow gap in r²SCAN+rVV10 of a compound of Sb, Te, Hg or Tl can be too wide as well as too narrow."], "caution": "Some of these results are doubtful; see the notes after them.", "values": {"conductivity_W_per_m_K": null}, "structure": {"cell": {"a": 18.035, "b": 11.115, "c": 8.343}, "sites": [["Cs", "8d", 0.1304, 0.0323, 0.1223], ["Cs", "8d", 0.138, 0.056, 0.6301], ["Ga", "4c", 0.4206, 0.25, 0.3607], ["Ga", "4c", 0.4219, 0.25, 0.8914], ["Sb", "4c", 0.0122, 0.25, 0.3723], ["Sb", "4c", 0.2804, 0.25, 0.3], ["Sb", "4c", 0.2815, 0.25, 0.952], ["Sb", "4c", 0.4961, 0.25, 0.6248]], "relaxed_in": "r²SCAN+rVV10", "starting_structure": "a measured one from the Crystallography Open Database"}, "ground_state": {"method": "r²SCAN+rVV10", "program": "dft", "energy_above_hull_meV_per_atom": 0, "magnetic_order": "none"}, "notes_on_the_results": {"notes": ["The conductivity isn't settled, since the mesh of phonons is too coarse for it.", "The solution itself came to 0.41 W/(m K), as a mean over directions. That and the figures below may be far off, and count as no values. The force constants were fitted to the forces in 36 randomly displaced supercells, with Born charges found by perturbation theory with r²SCAN.", "By direction, the solution came to 0.32 W/(m K) along a, 0.37 along b and 0.52 along c.", "The heat capacity is 0.97 MJ/(m³ K). In displacements as large as classical thermal motion's, the cubic forces are 23% of the harmonic ones. The strongest bonds set that figure, which says little of a loosely held atom. Over all the modes, most of which carry little heat, the phonons' widths are on average 3.1% of their frequencies. Four-phonon collisions make 16% of the scattering of those that carry the heat.", "Half of the heat is carried by phonons below 18 cm⁻¹, and nine tenths below 51, in a spectrum that reaches 250 and whose widest gap runs from 149 to 220. Half is carried by free paths of over 19 nm, in modes that hold 0.50% of the heat capacity. Half is carried by phonons that are faster than 1.3 km/s, and half by those that live longer than 14 ps. These medians follow whichever modes still carry the heat, so more scattering can raise them.", "By frequency, 54% of the heat is carried below 20 cm⁻¹, and from there, in steps of 10 cm⁻¹, the shares are 27, 5, 4, 2, 1, 1 and 1%, with 5% above 90. By branch, counted from the lowest at each wavevector, the first 6 carry 18, 22, 20, 11, 5 and 2%, and the other 114 together 23%.", "These are the 8 modes with the largest shares of the heat on this mesh of 105 wavevectors, each with its number of equivalent wavevectors, its frequency, speed and lifetime, and their joint share: branch 3 at q = (0, 0, 1/7), ×2, 18 cm⁻¹, 2.8 km/s, 34 ps, 6.7%; branch 3 at q = (0, 1/5, 0), ×2, 14 cm⁻¹, 2.3 km/s, 35 ps, 5.1%; branch 2 at q = (0, 1/5, 1/7), ×4, 14 cm⁻¹, 1.6 km/s, 39 ps, 4.8%; branch 4 at q = (1/3, 0, 0), ×2, 15 cm⁻¹, 2.3 km/s, 27 ps, 4.5%; branch 1 at q = (1/3, 1/5, 0), ×4, 11 cm⁻¹, 1.3 km/s, 52 ps, 4.1%; branch 2 at q = (1/3, 0, 1/7), ×4, 15 cm⁻¹, 1.6 km/s, 32 ps, 3.9%; branch 4 at q = (1/3, 0, 1/7), ×4, 21 cm⁻¹, 2.4 km/s, 14 ps, 3.8%; branch 3 at q = (0, 1/5, 1/7), ×4, 20 cm⁻¹, 2.3 km/s, 15 ps, 3.7%. The modes nearest Γ also stand for the longer waves that the mesh misses, so their shares, and those of the lowest frequencies, depend on the mesh. The four-phonon rates are sampled at random, so the lifetime and share of a mode that is scattered mostly that way can be far off.", "It would be 18% higher without four-phonon scattering, 2% higher with one isotope of each element, and the same by relaxation times, which treat every collision as resisting the flow. Tunnelling between modes gives 21% of it, or 0.08 W/(m K), which is left out of the shares of the heat above. Our own correction for the longest sound waves, which phono3py's mesh samples poorly, gives 16% of the conductivity. In grains of 100 nm, whose walls scatter every phonon, it is 0.33 W/(m K), or 80% as much. That includes 0.08 W/(m K) of tunnelling, which was calculated again with the walls' scattering added to the modes' widths. Of the heat in those grains, tunnelling aside, half is carried below 20 cm⁻¹ and nine tenths below 65, and the lowest three branches carry 54%. With tunnelling, the conductivity within such a grain is 0.26 W/(m K) along a, 0.29 along b and 0.43 along c. Tunnelling isn't calculated again for the mean values without four-phonon scattering and with one isotope of each element, but is held at 0.08 W/(m K).", "By the fitted force constants, the lowest optical mode at Γ is 19 cm⁻¹, moving the atoms mostly along c, with 52% of its kinetic energy on Cs (26% on Cs2 and 25% on Cs1), 35% on Sb (16% on Sb1) and 14% on Ga; and the lowest mode of the waves that double the cell, at q = (1/2, 0, 0), is 11 cm⁻¹, moving the atoms mostly along b, with 47% of its kinetic energy on Cs (24% on Cs2 and 23% on Cs1), 42% on Sb (12% on Sb1 and 10% on Sb2) and 11% on Ga. Under 40 cm⁻¹ the fit can be off by tens of cm⁻¹, and can hide a weak instability. A mode can be low because its atoms are heavy, so these shares needn't show which atom is held most loosely.", "A separate calculation of its harmonic spectrum, by frozen waves, found no imaginary mode at its own wavevectors."]}, "run_times": {"this_property": ["Drawing of randomly displaced supercells: 2 s on 4 vCPUs (AMD EPYC).", "r²SCAN+rVV10 single point, 40 runs: from 19 s (120 atoms, 2 k-points) to 5.0 min (200 atoms, 4 k-points) on 16 vCPUs, summing to 44 min.", "r²SCAN DFPT permittivity and Born charges with their ground state (40 atoms, 18 k-points, 72-point k-mesh for the density and further k-points of its own for the field's response): 24 s on one H100 GPU.", "phono3py and FourPhonon, phonon Boltzmann transport with three-phonon scattering and randomly sampled four-phonon processes, after a fit of force constants to given forces (40 atoms, 105 three-phonon q-points): 9.3 min on 16 vCPUs (AMD EPYC).", "Together these used 14 vCPU-hours and 24 s of an H100."]}}